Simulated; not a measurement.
{"material": "amorphous Be₀.₈Ti₀.₂O₁.₂ on monolayer MoS₂", "family": "amorphous insulators on monolayer channels", "design": {"channel": "MoS2", "host": "Be", "guest": "Ti", "share": 0.2, "nitrogen": 0}, "what": "one periodic stack of amorphous Be₀.₈Ti₀.₂O₁.₂ and monolayer MoS₂, with two interfaces", "formula": "Be56Mo12Ti14H8O88S24", "method": "A stack is periodic, with one perfect trigonal prismatic sheet of 12 formula units between the two faces of a film of the insulator. The film was melted and quenched alone by the learned potential PET-MAD, with every mass set to 25 u, and four hydrogens on each face, which extra anions balance (two H₂O in an oxide). Restraints kept it within 21 Å, the anions apart, and each hydrogen on an anion near its face. That potential, with D3's dispersion, laid the sheet on the film and set the stack's height. Then r²SCAN+rVV10 relaxed its atoms for up to about eight steps at Γ, and r²SCAN at one other k-point lined up the sheet and the film's middle by the potentials at their atoms. The insulator's edges are medians over 6 cells of the glass alone, which PET-MAD quenched and r²SCAN relaxed. They are from PBE0 with 1/ε∞ of exact exchange, in one snapshot of PET-MAD's zero-point and 300 K vibrations. The sheet is cut from the 2H crystal, as r²SCAN+rVV10 relaxes that. Its edges are the free sheet's in HSE06, each moved as spin–orbit coupling moves r²SCAN's. The code is our DFT code, but for the crystal, the spin–orbit shifts and the glass's ε∞, which are VASP's.", "check_against_measurements": {"summary": "This method failed its check, against 20 barriers for holes by photoemission on MoS₂ and WS₂ of one or more layers. A change of insulator was 1.31 eV off (root mean square), where 0.5 was allowed and predicting no change gives 1.28. The values were 1.0 eV off, and the worst, one each of TiO₂ and ZnO, 2.5 eV. Three changes of channel on silica were 0.95 eV off, against 0.57. Six conduction edges by internal photoemission were from 0.4 eV too low to 1.4 eV too high. These figures are from before hydrogen was tethered to the anions in the melt. The channel's gap, which the barrier for electrons subtracts, is unchecked, as are the density, the permittivity and the bonds.", "properties": {}}, "caveats": ["The barriers rest on the dipoles of the film's faces, which the potential and the assumed amount of hydrogen set, and the standard errors leave that out. The potential feels no long-range field, and nothing keeps a film unpolarised. So a stack's barriers are for the film's middle, between faces whose own can differ by 2 eV. An insulator that is grown on a sheet may meet it quite differently, and its screening of the sheet's gap isn't included.", "A stack has a gap if r²SCAN gives it over 0.3 eV at its one k-point. The others are averaged in, and the mean is unsound if they are the majority.", "By our own rule, a cell is partly crystallised if its cations' strongest Bragg peak is over half a perfect crystal's. Glassy ones have 0.15 to 0.4 of it, and some lie between.", "The hybrid's gaps of these glasses can miss those of real films by about 2 eV either way. Silica's is 9.9 eV against a measured 8.9 (Afanas'ev and Stesmans, 2000).", "The quick quench leaves defects in some films, such as molecules of water, or silicon with under four anions."], "this_stack": {"electron_barrier_ev": 2.944, "hole_barrier_ev": 1.091, "r2scan_gap_at_one_k_point_ev": 1.512}, "mean_of_all_stacks": {"electron_barrier_ev": 1.985, "hole_barrier_ev": 2.051, "percent_with_a_gap": 100.0}, "partly_crystallised": false, "strongest_bragg_peak_of_the_cations": 0.143, "closest_pair_across_without_hydrogen": {"atoms": "S–Be", "angstrom": 2.26}, "hydrogens_on_no_anion": 0, "oxygens_with_two_or_more_hydrogens": 1, "quench_ps": 15.3, "structure_from_learned_potential": {"lattice_angstrom": [[11.0, 0.0, 0.0], [-5.5, 9.526, 0.0], [0.0, 0.0, 24.226]], "sites_fractional": [["Mo", 0.157, 0.6492, 0.0613], ["S", 0.8241, 0.3191, 0.9976], ["S", 0.8267, 0.3175, 0.1252], ["Mo", 0.3253, 0.987, 0.0616], ["S", 0.9896, 0.6493, 0.9981], ["S", 0.9922, 0.6515, 0.1262], ["Mo", 0.1587, 0.1523, 0.0608], ["S", 0.8262, 0.819, 0.9985], ["S", 0.8254, 0.8194, 0.1258], ["Mo", 0.3265, 0.4866, 0.0606], ["S", 0.9926, 0.1522, 0.9961], ["S", 0.9928, 0.1529, 0.1237], ["Mo", 0.4948, 0.8183, 0.0614], ["S", 0.1599, 0.486, 0.9961], ["S", 0.1602, 0.4865, 0.1247], ["Mo", 0.4922, 0.3199, 0.0621], ["S", 0.1585, 0.9853, 0.9974], ["S", 0.1582, 0.9863, 0.1255], ["Mo", 0.6581, 0.6512, 0.0621], ["S", 0.3264, 0.3192, 0.997], ["S", 0.3242, 0.3192, 0.125], ["Mo", 0.826, 0.9863, 0.0611], ["S", 0.4944, 0.6528, 0.9969], ["S", 0.4918, 0.652, 0.1258], ["Mo", 0.6582, 0.1516, 0.0618], ["S", 0.325, 0.8164, 0.999], ["S", 0.3257, 0.8183, 0.1252], ["Mo", 0.824, 0.4849, 0.0624], ["S", 0.4924, 0.1541, 0.9981], ["S", 0.4918, 0.1525, 0.1262], ["Mo", 0.9923, 0.8183, 0.0619], ["S", 0.659, 0.4853, 0.9979], ["S", 0.658, 0.4856, 0.1266], ["Mo", 0.9938, 0.3195, 0.0605], ["S", 0.6596, 0.9865, 0.9971], ["S", 0.6593, 0.9853, 0.1258], ["Ti", 0.315, 0.0809, 0.7397], ["Be", 0.9846, 0.5231, 0.445], ["Be", 0.1977, 0.4467, 0.4185], ["Be", 0.1698, 0.9136, 0.8485], ["Be", 0.8814, 0.2831, 0.2274], ["O", 0.1525, 0.4866, 0.5915], ["O", 0.8886, 0.0161, 0.3757], ["Be", 0.6819, 0.2988, 0.7532], ["Be", 0.4456, 0.4824, 0.2806], ["O", 0.4628, 0.3227, 0.4274], ["Be", 0.3141, 0.7714, 0.7002], ["O", 0.2284, 0.7544, 0.5545], ["Be", 0.9923, 0.1802, 0.2487], ["Be", 0.4759, 0.6387, 0.4019], ["Be", 0.9654, 0.7073, 0.6247], ["Be", 0.9097, 0.9322, 0.4922], ["Be", 0.8594, 0.2729, 0.4837], ["O", 0.4478, 0.9695, 0.8937], ["O", 0.9423, 0.3671, 0.5325], ["O", 0.7823, 0.7567, 0.8726], ["O", 0.0441, 0.0445, 0.4566], ["Ti", 0.7536, 0.5965, 0.7296], ["Be", 0.7183, 0.8936, 0.3663], ["Be", 0.1011, 0.41, 0.5357], ["O", 0.6416, 0.7253, 0.3789], ["Be", 0.2769, 0.6969, 0.3021], ["Be", 0.2441, 0.7037, 0.4081], ["Ti", 0.4793, 0.9334, 0.4375], ["O", 0.4053, 0.022, 0.5679], ["O", 0.1169, 0.5428, 0.4097], ["O", 0.298, 0.6824, 0.6516], ["Be", 0.8948, 0.9199, 0.8673], ["Ti", 0.4208, 0.6594, 0.5011], ["O", 0.5876, 0.0597, 0.3046], ["Ti", 0.9651, 0.2868, 0.7269], ["O", 0.8384, 0.2819, 0.8618], ["O", 0.0923, 0.2493, 0.5241], ["Be", 0.7481, 0.1734, 0.2977], ["O", 0.0361, 0.3296, 0.22], ["Be", 0.9229, 0.7231, 0.4998], ["Be", 0.8154, 0.5797, 0.3604], ["O", 0.8559, 0.1394, 0.4661], ["O", 0.2053, 0.7493, 0.3471], ["Ti", 0.9241, 0.4152, 0.6057], ["O", 0.0289, 0.9163, 0.8401], ["O", 0.4271, 0.7691, 0.2838], ["Be", 0.6851, 0.7168, 0.3156], ["O", 0.6404, 0.9636, 0.4001], ["O", 0.322, 0.2652, 0.7528], ["Be", 0.9942, 0.2148, 0.3611], ["Be", 0.4215, 0.292, 0.4936], ["O", 0.3525, 0.4361, 0.6374], ["O", 0.3724, 0.3636, 0.5334], ["O", 0.3519, 0.7341, 0.8646], ["O", 0.6052, 0.9853, 0.8019], ["O", 0.0989, 0.173, 0.6263], ["Ti", 0.9052, 0.4368, 0.8199], ["Ti", 0.6485, 0.3578, 0.4367], ["O", 0.05, 0.4659, 0.7702], ["O", 0.8461, 0.2179, 0.3564], ["O", 0.0842, 0.2878, 0.4133], ["O", 0.0874, 0.8763, 0.6235], ["Be", 0.4541, 0.4811, 0.5805], ["Be", 0.0068, 0.9829, 0.396], ["Ti", 0.7966, 0.1139, 0.8217], ["Be", 0.2472, 0.3471, 0.7692], ["O", 0.1556, 0.3337, 0.7196], ["O", 0.32, 0.7385, 0.7639], ["O", 0.5243, 0.2312, 0.7532], ["O", 0.8385, 0.3725, 0.442], ["O", 0.3264, 0.9245, 0.6926], ["O", 0.3188, 0.1194, 0.4809], ["O", 0.5653, 0.3014, 0.5164], ["Be", 0.0784, 0.9852, 0.2439], ["Be", 0.6352, 0.3904, 0.5697], ["O", 0.9616, 0.0205, 0.2396], ["O", 0.9045, 0.5063, 0.3497], ["Ti", 0.2503, 0.2288, 0.304], ["O", 0.9413, 0.977, 0.5538], ["Be", 0.5286, 0.1205, 0.3464], ["O", 0.2364, 0.486, 0.4886], ["O", 0.8337, 0.7826, 0.4678], ["O", 0.155, 0.54, 0.2974], ["O", 0.7906, 0.3227, 0.263], ["O", 0.2977, 0.4174, 0.2498], ["Be", 0.3781, 0.8742, 0.5474], ["O", 0.3493, 0.4837, 0.389], ["Be", 0.1757, 0.6434, 0.6047], ["O", 0.323, 0.1425, 0.6592], ["Be", 0.6954, 0.6782, 0.4358], ["O", 0.2859, 0.4559, 0.8154], ["O", 0.8493, 0.0263, 0.87], ["O", 0.2518, 0.182, 0.3749], ["Ti", 0.4248, 0.893, 0.8155], ["Be", 0.7979, 0.0911, 0.4066], ["Be", 0.0504, 0.6552, 0.8828], ["O", 0.997, 0.6414, 0.4795], ["O", 0.4926, 0.3942, 0.8357], ["Be", 0.2457, 0.3581, 0.5118], ["O", 0.0214, 0.6031, 0.6276], ["Be", 0.4641, 0.125, 0.5143], ["O", 0.5724, 0.5068, 0.7363], ["O", 0.8215, 0.6953, 0.322], ["Be", 0.3096, 0.558, 0.6203], ["Be", 0.1591, 0.019, 0.4846], ["Be", 0.1472, 0.7707, 0.4988], ["O", 0.0727, 0.8968, 0.369], ["O", 0.7227, 0.5403, 0.4155], ["O", 0.9097, 0.287, 0.6586], ["O", 0.04, 0.8312, 0.2591], ["O", 0.5455, 0.6298, 0.4674], ["Be", 0.0752, 0.5695, 0.346], ["O", 0.2278, 0.1034, 0.2548], ["O", 0.0842, 0.2471, 0.3055], ["Be", 0.7479, 0.6264, 0.6017], ["O", 0.7516, 0.3817, 0.5997], ["O", 0.7803, 0.4631, 0.7659], ["O", 0.5519, 0.1009, 0.4694], ["Be", 0.5572, 0.9063, 0.2949], ["O", 0.6996, 0.8835, 0.2988], ["Ti", 0.2267, 0.5789, 0.8155], ["Be", 0.3126, 0.8229, 0.907], ["O", 0.7933, 0.2563, 0.7631], ["O", 0.4792, 0.8553, 0.5094], ["Be", 0.8761, 0.7192, 0.8353], ["O", 0.0857, 0.5395, 0.8674], ["O", 0.5578, 0.6307, 0.274], ["O", 0.8657, 0.7571, 0.7718], ["O", 0.1668, 0.8087, 0.8921], ["Ti", 0.2427, 0.2698, 0.6676], ["Be", 0.822, 0.343, 0.3743], ["Be", 0.391, 0.3695, 0.3813], ["O", 0.1306, 0.9969, 0.7398], ["O", 0.3862, 0.0367, 0.3796], ["Be", 0.98, 0.806, 0.3204], ["Be", 0.0016, 0.877, 0.5688], ["Be", 0.3504, 0.1469, 0.4126], ["Be", 0.1435, 0.4121, 0.2678], ["Be", 0.0029, 0.9045, 0.7742], ["O", 0.819, 0.6555, 0.6604], ["O", 0.6434, 0.2731, 0.3711], ["O", 0.397, 0.7232, 0.4186], ["O", 0.8818, 0.7085, 0.5661], ["Be", 0.0201, 0.184, 0.4629], ["O", 0.4398, 0.3685, 0.3173], ["Be", 0.2196, 0.8852, 0.3797], ["O", 0.2535, 0.8338, 0.4439], ["O", 0.9078, 0.6039, 0.8544], ["O", 0.0914, 0.8796, 0.5146], ["O", 0.4328, 0.6197, 0.5718], ["O", 0.3048, 0.9769, 0.8079], ["Ti", 0.2771, 0.9753, 0.6272], ["Be", 0.8152, 0.9851, 0.2606], ["O", 0.922, 0.1277, 0.768], ["Be", 0.4885, 0.3545, 0.7642], ["Be", 0.0325, 0.1308, 0.5697], ["O", 0.8191, 0.1257, 0.2495], ["O", 0.6061, 0.5073, 0.5866], ["H", 0.5046, 0.6865, 0.2727], ["H", 0.9661, 0.7597, 0.2371], ["H", 0.8325, 0.4115, 0.2827], ["H", 0.2974, 0.3999, 0.2106], ["H", 0.5835, 0.4662, 0.8483], ["H", 0.75, 0.7176, 0.9085], ["H", 0.4525, 0.0584, 0.8985], ["H", 0.4301, 0.4343, 0.8387]]}, "structure_after_r2scan": {"lattice_angstrom": [[11.0, 0.0, 0.0], [-5.5, 9.526, 0.0], [0.0, 0.0, 24.226]], "sites_fractional": [["Mo", 0.156, 0.6432, 0.061], ["S", 0.8224, 0.3111, 0.9973], ["S", 0.8254, 0.3096, 0.1259], ["Mo", 0.3234, 0.9791, 0.0617], ["S", 0.9877, 0.6425, 0.9975], ["S", 0.991, 0.6442, 0.1264], ["Mo", 0.1562, 0.1445, 0.0613], ["S", 0.8242, 0.8117, 0.9985], ["S", 0.8237, 0.8119, 0.1265], ["Mo", 0.3242, 0.4793, 0.0606], ["S", 0.9905, 0.1446, 0.9962], ["S", 0.9902, 0.1458, 0.1245], ["Mo", 0.4917, 0.8114, 0.0613], ["S", 0.1577, 0.4781, 0.9957], ["S", 0.1582, 0.4794, 0.1247], ["Mo", 0.4909, 0.3119, 0.0624], ["S", 0.1566, 0.9786, 0.9972], ["S", 0.1565, 0.9784, 0.1263], ["Mo", 0.6567, 0.644, 0.0622], ["S", 0.3244, 0.3113, 0.997], ["S", 0.3227, 0.3119, 0.1256], ["Mo", 0.8236, 0.9789, 0.0614], ["S", 0.4923, 0.6452, 0.9966], ["S", 0.4897, 0.6447, 0.1261], ["Mo", 0.6564, 0.1435, 0.062], ["S", 0.3228, 0.81, 0.9982], ["S", 0.3235, 0.8107, 0.1257], ["Mo", 0.8228, 0.4773, 0.0624], ["S", 0.491, 0.147, 0.998], ["S", 0.49, 0.1443, 0.1268], ["Mo", 0.9909, 0.8113, 0.0619], ["S", 0.657, 0.4776, 0.9976], ["S", 0.6568, 0.4781, 0.1272], ["Mo", 0.9918, 0.3121, 0.0605], ["S", 0.6576, 0.9788, 0.9968], ["S", 0.6565, 0.9767, 0.1264], ["Ti", 0.3193, 0.0866, 0.7392], ["Be", 0.9838, 0.5231, 0.4453], ["Be", 0.1992, 0.4501, 0.4199], ["Be", 0.1738, 0.9238, 0.849], ["Be", 0.883, 0.2832, 0.2277], ["O", 0.1515, 0.4859, 0.5921], ["O", 0.8764, 0.9999, 0.3777], ["Be", 0.6868, 0.3048, 0.752], ["Be", 0.4469, 0.4831, 0.2798], ["O", 0.4632, 0.3241, 0.4273], ["Be", 0.3159, 0.7755, 0.6995], ["O", 0.2283, 0.7517, 0.5531], ["Be", 0.9931, 0.1802, 0.2492], ["Be", 0.4731, 0.6381, 0.4017], ["Be", 0.9667, 0.7089, 0.6243], ["Be", 0.9083, 0.9335, 0.4923], ["Be", 0.8559, 0.2697, 0.4837], ["O", 0.4463, 0.9702, 0.8944], ["O", 0.9403, 0.3644, 0.5326], ["O", 0.7899, 0.7697, 0.872], ["O", 0.0437, 0.0449, 0.4563], ["Ti", 0.7577, 0.6041, 0.7299], ["Be", 0.712, 0.8879, 0.3663], ["Be", 0.0998, 0.4089, 0.5362], ["O", 0.636, 0.7198, 0.378], ["Be", 0.2755, 0.6979, 0.3013], ["Be", 0.2434, 0.7047, 0.4082], ["Ti", 0.4785, 0.9347, 0.4373], ["O", 0.4039, 0.0219, 0.5674], ["O", 0.1166, 0.544, 0.41], ["O", 0.298, 0.6844, 0.6514], ["Be", 0.9049, 0.9333, 0.8663], ["Ti", 0.4212, 0.6624, 0.5014], ["O", 0.5873, 0.0606, 0.3034], ["Ti", 0.9648, 0.2854, 0.7268], ["O", 0.8381, 0.2859, 0.8621], ["O", 0.0928, 0.2498, 0.5241], ["Be", 0.7474, 0.1734, 0.2973], ["O", 0.0372, 0.3288, 0.219], ["Be", 0.9223, 0.7239, 0.4996], ["Be", 0.814, 0.5781, 0.3605], ["O", 0.8551, 0.1372, 0.4658], ["O", 0.2046, 0.7495, 0.3471], ["Ti", 0.9239, 0.4155, 0.6055], ["O", 0.0416, 0.9399, 0.8405], ["O", 0.4241, 0.7711, 0.2814], ["Be", 0.6848, 0.7147, 0.315], ["O", 0.6366, 0.9632, 0.3992], ["O", 0.3265, 0.2706, 0.7533], ["Be", 0.0023, 0.2368, 0.3603], ["Be", 0.4221, 0.2938, 0.4935], ["O", 0.3529, 0.4379, 0.6383], ["O", 0.3727, 0.3648, 0.5338], ["O", 0.3499, 0.7366, 0.8639], ["O", 0.606, 0.9879, 0.8023], ["O", 0.0978, 0.173, 0.6265], ["Ti", 0.9069, 0.4395, 0.8195], ["Ti", 0.6473, 0.3552, 0.4368], ["O", 0.0519, 0.4673, 0.7696], ["O", 0.8481, 0.219, 0.3558], ["O", 0.0849, 0.2913, 0.414], ["O", 0.0898, 0.8782, 0.6233], ["Be", 0.4549, 0.4833, 0.5805], ["Be", 0.9971, 0.9734, 0.3972], ["Ti", 0.7969, 0.1169, 0.8222], ["Be", 0.251, 0.3516, 0.7693], ["O", 0.155, 0.3333, 0.7208], ["O", 0.3207, 0.7417, 0.7631], ["O", 0.5293, 0.2369, 0.7527], ["O", 0.8378, 0.3718, 0.4421], ["O", 0.3302, 0.929, 0.6925], ["O", 0.3193, 0.1211, 0.4808], ["O", 0.5659, 0.3031, 0.5166], ["Be", 0.0794, 0.9853, 0.2457], ["Be", 0.636, 0.392, 0.5699], ["O", 0.9626, 0.0207, 0.2405], ["O", 0.9042, 0.5061, 0.3497], ["Ti", 0.2514, 0.2309, 0.3046], ["O", 0.9412, 0.9776, 0.5541], ["Be", 0.5283, 0.1201, 0.346], ["O", 0.2364, 0.4877, 0.4894], ["O", 0.8338, 0.7836, 0.4673], ["O", 0.1527, 0.5398, 0.297], ["O", 0.7926, 0.3252, 0.2618], ["O", 0.2989, 0.4214, 0.2494], ["Be", 0.3771, 0.8739, 0.5474], ["O", 0.3477, 0.4839, 0.3893], ["Be", 0.1752, 0.6438, 0.6043], ["O", 0.3266, 0.1476, 0.6591], ["Be", 0.6948, 0.6778, 0.4355], ["O", 0.2887, 0.4603, 0.8154], ["O", 0.8534, 0.0355, 0.8719], ["O", 0.2525, 0.185, 0.3751], ["Ti", 0.4248, 0.8953, 0.815], ["Be", 0.7991, 0.0849, 0.4061], ["Be", 0.0483, 0.6594, 0.8818], ["O", 0.9958, 0.6417, 0.4794], ["O", 0.4916, 0.3903, 0.8379], ["Be", 0.246, 0.3594, 0.5121], ["O", 0.0211, 0.6037, 0.6275], ["Be", 0.4648, 0.1261, 0.514], ["O", 0.5772, 0.5135, 0.7396], ["O", 0.8211, 0.6944, 0.3222], ["Be", 0.3094, 0.5593, 0.6203], ["Be", 0.1595, 0.0207, 0.4842], ["Be", 0.147, 0.7712, 0.4986], ["O", 0.0714, 0.8955, 0.3694], ["O", 0.7218, 0.5387, 0.4157], ["O", 0.9101, 0.2867, 0.6586], ["O", 0.0399, 0.8303, 0.2592], ["O", 0.5454, 0.632, 0.4678], ["Be", 0.0746, 0.5706, 0.346], ["O", 0.229, 0.1039, 0.2558], ["O", 0.0853, 0.2509, 0.3054], ["Be", 0.7492, 0.6293, 0.6016], ["O", 0.7504, 0.3815, 0.601], ["O", 0.7866, 0.4696, 0.7641], ["O", 0.5535, 0.1048, 0.4686], ["Be", 0.5554, 0.906, 0.2937], ["O", 0.6964, 0.8815, 0.2981], ["Ti", 0.2272, 0.5819, 0.8135], ["Be", 0.3098, 0.8243, 0.9054], ["O", 0.7961, 0.2609, 0.7634], ["O", 0.4804, 0.8581, 0.5096], ["Be", 0.8655, 0.7121, 0.8357], ["O", 0.0857, 0.5457, 0.8656], ["O", 0.5624, 0.6299, 0.2706], ["O", 0.8746, 0.7621, 0.7738], ["O", 0.1646, 0.8126, 0.8915], ["Ti", 0.2418, 0.2707, 0.6677], ["Be", 0.8208, 0.3423, 0.3744], ["Be", 0.391, 0.3713, 0.3816], ["O", 0.1343, 0.0019, 0.7388], ["O", 0.3861, 0.0384, 0.3792], ["Be", 0.9801, 0.8041, 0.3209], ["Be", 0.0032, 0.8791, 0.5684], ["Be", 0.3506, 0.1482, 0.4124], ["Be", 0.1449, 0.4141, 0.267], ["Be", 0.0095, 0.9142, 0.7758], ["O", 0.8203, 0.6598, 0.6605], ["O", 0.644, 0.2723, 0.3707], ["O", 0.3956, 0.7238, 0.4186], ["O", 0.8829, 0.7102, 0.5662], ["Be", 0.0201, 0.1839, 0.4627], ["O", 0.4408, 0.3716, 0.3175], ["Be", 0.2185, 0.8858, 0.3794], ["O", 0.2538, 0.8351, 0.444], ["O", 0.9016, 0.6029, 0.8561], ["O", 0.0932, 0.8817, 0.5147], ["O", 0.4325, 0.6205, 0.5721], ["O", 0.3081, 0.9817, 0.8078], ["Ti", 0.2793, 0.9795, 0.6272], ["Be", 0.8156, 0.9849, 0.2618], ["O", 0.9177, 0.124, 0.7679], ["Be", 0.4923, 0.3584, 0.765], ["Be", 0.031, 0.1316, 0.5697], ["O", 0.8204, 0.1261, 0.2499], ["O", 0.6075, 0.5097, 0.5866], ["H", 0.5121, 0.6859, 0.2679], ["H", 0.9633, 0.7597, 0.2378], ["H", 0.8339, 0.4136, 0.2818], ["H", 0.2988, 0.4064, 0.2102], ["H", 0.5821, 0.4591, 0.8522], ["H", 0.7505, 0.7359, 0.9078], ["H", 0.4524, 0.0597, 0.8996], ["H", 0.4311, 0.4326, 0.8408]]}, "definitions": "The barrier for holes is the channel's valence edge less the insulator's, and that for electrons is the insulator's conduction edge less the channel's. By our own rule, the glass's valence edge passes over one filled level for every 20 anions, which in oxides usually puts it 0.2 to 0.7 eV under the highest, and with nitrogen can put it further. Its conduction edge passes over up to as many empty levels that are spread over fewer than ten atoms.", "run_times": ["r²SCAN and HSE06 on the channel in our DFT code, 2 runs (3 to 12 atoms): 8 to 30 s each on 16 vCPUs (AMD EPYC, Intel Xeon).", "melt, quench and vibrations of the glass with PET-MAD, 6 runs (132 atoms): 2,782 to 10,249 s each on 4 vCPUs (AMD EPYC).", "r²SCAN relaxation of the glass in our DFT code, 6 runs (132 atoms): 163 to 365 s each on 16 vCPUs (AMD EPYC, Intel Xeon).", "levels of the glass in our DFT code, once with HSE06 and twice with dielectric-dependent PBE0, 6 runs (132 atoms): 193 to 381 s each on 16 vCPUs (AMD EPYC).", "melt and quench of the film with PET-MAD, 16 runs (166 atoms): 1,348 to 3,224 s each on 4 vCPUs (AMD EPYC, Intel Xeon).", "relaxation of the sheet on the film with PET-MAD and D3, 16 runs (202 atoms): 436 to 1,002 s each on 4 vCPUs (AMD EPYC, Intel Xeon).", "r²SCAN+rVV10 relaxation of the stack in our DFT code, 16 runs (202 atoms): 57 to 118 s each on 16 vCPUs (AMD EPYC, Intel Xeon)."]}